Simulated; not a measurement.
{"formula": "LaAu3Ge", "space_group": "Cm", "property": "relaxed structure and formation energy", "method": {"name": "r²SCAN", "program": "our DFT code", "known_error": "On alloys and other crystals with few anions or none in our tests, it missed measured formation enthalpies by 0.05 eV per atom and volumes by 1.5% on average. Its competing phases and elements may have used one too. Put on one zero, their energies agreed within 0.13 meV per atom in nine of ten, but about one magnetic run in fifty ended in another state."}, "notes": ["The values with spin–orbit coupling rest on a further run, with no atom moved. All the others leave it out. In our tests on six compounds, our DFT code and VASP differed by 0.01 eV per atom on average in the coupling's effect on the formation energy.", "The hull is built from a list of measured and predicted phases of these elements, in the same method. Most of those were relaxed by a learned potential and then loosely by DFT, which in a few left the potential's cell as it was.", "In our tests the cohesive energies of 22 transition metals missed by 0.4 eV per atom on average, and a compound carries its elements' errors in proportion.", "The states at the Fermi level are averaged over about 0.1 eV.", "A label such as Au1 counts that element's sites, in the structure's order.", "The formation energy is relative to double hcp La, fcc Au and diamond Ge.", "Our list of phases has no other structure of this formula, so none was compared."], "caution": "Some of these results are doubtful; see the notes after them.", "values": {"formation_energy_eV_per_atom": -0.62, "energy_above_hull_meV_per_atom": 34, "cohesive_energy_eV_per_atom": 4.24, "band_gap_eV": 0.0, "states_at_fermi_level_per_eV_per_atom": 0.42, "unenhanced_sommerfeld_coefficient_mJ_per_K2_per_mol_of_atoms": 1.0, "density_g_per_cm3": 12.26, "volume_Å3_per_atom": 21.73, "magnetic_order": "none", "formation_energy_with_spin_orbit_eV_per_atom": -0.636, "band_gap_with_spin_orbit_eV": 0.0, "states_at_fermi_level_with_spin_orbit_per_eV_per_atom": 0.43, "dimensions_of_bonding": 3, "is_polar": true, "nearest_neighbours_Å": {"Au–Ge": 2.46, "La–Au": 3.29}, "neighbours": {"La": "12 Au at 3.29 to 3.61 Å and 4 Ge (1 at 3.34, 2 at 3.57 and 1 at 3.67 Å) [1 more Ge at 3.79 Å]", "Au1": "1 Ge at 2.46 Å, 4 Au (2 at 2.81 and 2 at 2.82 Å) and 4 La (1 at 3.30, 2 at 3.45 and 1 at 3.59 Å)", "Au2": "2 Ge at 2.54 and 2.58 Å, 3 Au (1 at 2.81, 1 at 2.82 and 1 at 2.91 Å) and 4 La at 3.29 to 3.61 Å [2 more Au at 3.30 Å]", "Ge": "5 Au (1 at 2.46, 2 at 2.54 and 2 at 2.58 Å) and 4 La (1 at 3.34, 2 at 3.57 and 1 at 3.67 Å) [1 more La at 3.79 Å]"}, "lowest_mixture_of_other_formulas": [{"formula": "La14Au51", "space_group": "P-6", "share_of_atoms": 0.565, "formation_energy_eV_per_atom": -0.712, "structure_is_from": "the Materials Project"}, {"formula": "LaAu2Ge2", "space_group": "I4/mmm", "share_of_atoms": 0.391, "formation_energy_eV_per_atom": -0.643, "structure_is_by_analogy": true}, {"formula": "Ge", "share_of_atoms": 0.043}], "energy_above_that_mixture_meV_per_atom": 34}, "structure": {"cell": {"a": 6.564, "b": 6.557, "c": 6.027, "beta": 123.1}, "sites": [["La", "2a", 0, 0, 0], ["Au", "2a", 0.3724, 0, 0.7926], ["Au", "4b", 0.4962, 0.2218, 0.4816], ["Ge", "2a", 0.6748, 0, 0.2741]], "relaxed_in": "r²SCAN", "before_relaxation": {"source": "a calculated one from the Alexandria database", "space_group": "Cm", "cell": {"a": 7.595, "b": 6.606, "c": 5.332, "beta": 124.81}, "sites": [["La", "2a", 0, 0, 0], ["Au", "2a", 0.3208, 0, 0.7834], ["Au", "4b", 0.4838, 0.2133, 0.4687], ["Ge", "2a", 0.6923, 0, 0.2696]]}}, "notes_on_the_results": {"notes": ["DFT reaches this structure both by itself and after a learned potential has taken the relaxation's first steps. No distortion of lower symmetry was looked for, except any that an order of spins or orbitals brings, so the crystal may be unstable against one.", "The crystal's relaxation moved far from the starting structure.", "No lower state came from starting with parallel or opposed spins."]}, "run_times": {"relaxation_and_ground_state": ["The learned potential PET-MAD, first guess at the structure, which DFT may not use (5 atoms): 12 s on 4 vCPUs (AMD EPYC).", "Our DFT code, r²SCAN single point, 11 runs: from 9 s (5 atoms, 100 k-points, spin-polarised) to 67 s (5 atoms, 864 k-points) on 4 vCPUs, summing to 5.0 min.", "Our DFT code, r²SCAN relaxation (5 atoms, 360 k-points, 8 steps): 20 s on 16 vCPUs (AMD EPYC).", "Our DFT code, r²SCAN relaxation, 3 runs (5 atoms): from 16 s (128 k-points, 4 steps) to 23 s (120 k-points, 9 steps) on 4 vCPUs, summing to 59 s.", "Our DFT code, r²SCAN single point with band energies (5 atoms, 384 k-points, bands at 578 k-points): 30 s on 4 vCPUs (AMD EPYC 9R45).", "Our DFT code, r²SCAN single point with density of states (5 atoms, 180 k-points, 1,440-point k-mesh for the density of states): 24 s on 4 vCPUs (Intel Xeon 6975P-C).", "Our DFT code, r²SCAN+SOC single point with density of states (5 atoms, 180 k-points, 1,440-point k-mesh for the density of states): 70 s on 4 vCPUs (AMD EPYC 9R45).", "Together these used 38 vCPU-minutes."]}}